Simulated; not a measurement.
{"formula": "Mn3VCl8", "space_group": "R-3m", "property": "effective masses", "method": {"name": "r²SCAN+U+rVV10 without spin–orbit coupling or phonons, as the bare bands' conductivity masses, averaged over each edge's carriers at 300 K", "program": "The DFT code and BoltzTraP2 26.3.1"}, "notes": ["A carrier's mass is the harmonic mean over directions.", "The distance to the next band is the least at one k-point, among the states within 0.1 eV of the edge.", "The moments are held in their order, which a real crystal may have lost at 300 K. Another order, even of nearly the same energy, can halve or double a heavy mass.", "Values are capped at 50 mₑ. A heavier mass is only rough, and the interpolation's noise can make it far too light.", "These masses can depend strongly on the U, and with the same U two codes differed by a quarter in one of our tests. Real carriers in such a crystal may hop as small polarons, which are left out.", "The remaining notes are on the crystal's structure and ground state.", "In our tests on five chlorides and bromides, the gap in r²SCAN with a U was up to 1.5 eV too narrow.", "r²SCAN+U+rVV10 can choose the wrong magnetic order, or give one to a crystal that really has none."], "caution": "Some of these results are doubtful; see the notes after them.", "structure": {"cell": {"a": 7.32, "c": 17.476}, "sites": [["Mn", "9d", 0.5, 0, 0.5], ["V", "3b", 0, 0, 0.5], ["Cl", "6c", 0, 0, 0.2465], ["Cl", "18h", 0.1642, 0.8358, 0.5796]], "relaxed_in": "r²SCAN+U+rVV10 (U = 1.7 eV on Mn and 1 eV on V)", "starting_structure": "a calculated one from the Alexandria database"}, "values": {"electron_mass_mₑ": 3.2, "electron_masses_by_direction_mₑ": {"in the ab plane": 2.2, "along c": "over 50"}, "electron_density_of_states_mass_mₑ": 8.6, "effective_density_of_conduction_states_at_300_K_per_cm3": 6.3e+20, "distance_to_the_next_conduction_band_of_its_spin_eV": 0.0, "hole_mass_mₑ": 14, "hole_masses_by_direction_mₑ": {"in the ab plane": 9.4, "along c": "over 50"}, "hole_density_of_states_mass_mₑ": 21, "effective_density_of_valence_states_at_300_K_per_cm3": 2.4e+21, "distance_to_the_next_valence_band_of_its_spin_eV": 0.01}, "ground_state": {"method": "r²SCAN+U+rVV10", "program": "dft", "energy_above_hull_meV_per_atom": 0, "magnetic_order": "antiferromagnetic", "kind_of_order_is_decided_in_this_method": false}, "notes_on_the_results": {"notes": ["Electrons: 2.16 mₑ in the ab plane and 640 along c, with a harmonic mean of 3.24. Their density-of-states mass, with all bands and valleys, is 8.57 mₑ. Two bands of one spin meet at the edge, to within 5 meV.", "Holes: 9.42 mₑ in the ab plane and 980 along c, with a harmonic mean of 14.1. Their density-of-states mass, with all bands and valleys, is 20.7 mₑ. At the edge's own wavevector, the next band of its spin lies 0.01 eV lower. Among the states within 0.1 eV of the edge, that vertical distance is no smaller.", "The magnetic cell is twice as large as the crystal's primitive cell. That folds the bands, so the next band can be the same one, brought from another wavevector.", "The remaining notes are on the crystal's structure and ground state.", "The magnetic order is undecided, since the lowest states are too close to rank with confidence.", "The gap depends on the order: in r²SCAN+U+rVV10 and on the same k-points, another state, with a net moment of 12.0 μB per formula unit, has a gap that is 0.10 eV narrower."], "on_the_method": {"known_error": "We have no test on magnets or on bands as narrow as its electrons' and holes', whose masses depend strongly on the functional and the U, and whose real carriers often hop as small polarons."}}, "run_times": {"this_property": ["r²SCAN+U+rVV10 single point with band energies, 7 runs (24 atoms, 98 k-points, spin-polarised): from 9 s (bands at 1 k-point) to 2.0 min (bands at 320 k-points) on 16 vCPUs, summing to 8.4 min.", "BoltzTraP2, band interpolation and Boltzmann transport (24 atoms, 16 bands, 508 irreducible k-points): 11 s on 4 vCPUs (Intel Xeon).", "Together these used 2.2 vCPU-hours."]}}